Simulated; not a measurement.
{"formula": "ZnGa3ON3", "space_group": "P1", "property": "point defect", "of": {"defect": "S on N's site", "site": ["N", "1a", 0.1498, 0.326, 0.4403]}, "method": {"name": "HSE06 supercell at one k-point, with the atoms held where r²SCAN left them after a search in PBEsol, and corrected for its size", "program": "VASP 6.6.1, with our DFT code for the band gap and the permittivities, and pydefect 0.10.1 for the correction"}, "notes": ["Only the nearest neighbours are listed, so longer bonds may be left out.", "The remaining notes are on the crystal's structure and ground state.", "The gap of an oxide of Zn, Cd, In or tetravalent Sn in r²SCAN is often half the real one."], "caution": "Some of these results are doubtful; see the notes after them.", "values": {"host_band_gap_eV": 2.61, "stable_charges": [1, 0], "further_charges_may_be_stable": true, "transition_levels": [{"charges": "+1/0", "above_valence_band_eV": 2.58, "below_conduction_band_eV": 0.03, "kind": "shallow donor"}]}, "structure": {"cell": {"a": 6.395, "b": 6.395, "c": 10.393, "alpha": 90.03, "beta": 90.05, "gamma": 119.99}, "sites": [["Zn", "1a", 0, 0, 0], ["Zn", "1a", 0.1609, 0.8238, 0.2469], ["Zn", "1a", 0.4902, 0.496, 0.4992], ["Zn", "1a", 0.6615, 0.8387, 0.7503], ["Ga", "1a", 0.1494, 0.3239, 0.7559], ["Ga", "1a", 0.1569, 0.3376, 0.2557], ["Ga", "1a", 0.1579, 0.8303, 0.7543], ["Ga", "1a", 0.4832, 0.9973, 0.0055], ["Ga", "1a", 0.4829, 0.487, 0.0044], ["Ga", "1a", 0.5011, 0.0031, 0.5057], ["Ga", "1a", 0.6481, 0.828, 0.2561], ["Ga", "1a", 0.6577, 0.3231, 0.7541], ["Ga", "1a", 0.6584, 0.3285, 0.2543], ["Ga", "1a", 0.983, 0.4841, 0.5039], ["Ga", "1a", 0.985, 0.0023, 0.5061], ["Ga", "1a", 0.9913, 0.4963, 0.0042], ["O", "1a", 0.1554, 0.8286, 0.4501], ["O", "1a", 0.4846, 0.4846, 0.7016], ["O", "1a", 0.6442, 0.8216, 0.9498], ["O", "1a", 0.9831, 1.0011, 0.1995], ["N", "1a", 0.1498, 0.326, 0.4403], ["N", "1a", 0.1599, 0.338, 0.9402], ["N", "1a", 0.16, 0.8228, 0.9407], ["N", "1a", 0.4841, 0.9993, 0.69], ["N", "1a", 0.4898, 0.4957, 0.1915], ["N", "1a", 0.4992, 0.0016, 0.1899], ["N", "1a", 0.6564, 0.3294, 0.9406], ["N", "1a", 0.6594, 0.3262, 0.4404], ["N", "1a", 0.6602, 0.8367, 0.441], ["N", "1a", 0.9837, 0.4865, 0.19], ["N", "1a", 0.9896, 0.4962, 0.6905], ["N", "1a", 0.9998, 0.9996, 0.6908]], "relaxed_in": "r²SCAN", "starting_structure": "a calculated one from the Open Quantum Materials Database"}, "ground_state": {"method": "r²SCAN", "program": "our DFT code", "energy_above_hull_meV_per_atom": 32, "magnetic_order": "none"}, "notes_on_the_results": {"notes": ["Charges from +1 to −1 were calculated, in a supercell of 96 atoms whose images lie 11.1 Å apart. There, at one mean-value k-point, away from Γ, VASP relaxed ten defect structures with PBEsol, and then, with r²SCAN, the best at each charge that the defect held. A relaxation stops, often at its first step in the second functional, once it is predicted to gain under 4 meV more in the first or 8 meV in the second, and that gain is counted. One that runs out of steps may have up to 50 meV left. The size correction (after Kumagai and Oba) uses a static permittivity of 9.6 to 10.9 by axis. Of three sites it is on the one that is lowest at a charge of +1, by 0.05 and 0.26 eV in PBEsol. Its other charges were started only there, and on another site its levels may differ. Of the twelve sites that N has, only three were calculated.", "VASP then ran HSE06 on two of the defect's structures and on the perfect cell, with the atoms held. Those are the states that were stable in r²SCAN or might become so, and the hybrid hasn't tested any other charge. The valence-band top is the perfect cell's highest level, moved by r²SCAN's step from its k-point to the true top, and the gap of 2.6 eV is HSE06's by our DFT code.", "As the Fermi level rises through the gap, the defect's charge goes from +1 to 0. (+1/0) is shallow: no deeper state of its electron was found, and a hydrogen-like model with a calculated band mass of 0.19 free-electron masses binds it by roughly 0.026 eV. No negative state was found to be stable in the gap.", "Counting from the valence-band top, the study from r²SCAN's energies, in the same gap, has (+1/0) shallow, about 0.026 eV from the conduction-band bottom by a hydrogen-like model.", "At a charge of +1, it has 1 Zn at 2.24 Å and 3 Ga at 2.25 Å, where N had 3 Ga at 1.92 Å and 1 Zn at 1.98 Å.", "In HSE06 some of the charge is in a band at a charge of 0, so that state is left out.", "At a charge of −1 the extra electrons spread widely from each of the search's usual starting structures that settled in PBEsol, whose conduction band lies too low. So three distorted starting structures were relaxed again at a k-point where that band lies 0.74 eV higher. None gave a settled structure with those electrons localised in the gap. A DX centre isn't ruled out.", "These further numbers aren't settled. A state at a charge of 0 isn't counted, since some of the charge is in a band. If it is counted, then by HSE06's own states, at +1 and 0, (+1/0) lies 0.69 eV inside the conduction band. The energy of so spread an electron depends on the cell. At its one k-point, the perfect crystal's lowest empty level lies 1.01 eV above the conduction-band bottom, and the electron gains up to 0.12 eV by exchange with itself.", "A shallow level's depth isn't the hybrid's own, since the model takes its mass and permittivity from the study in r²SCAN. HSE06 often makes so wide a gap too narrow, by a few tenths of an eV or, in the widest, by over 2 eV, so levels may lie further from one edge or both than is given, and one just inside the true gap may be missed."], "on_the_method": {"known_error": "Twenty donors' levels were 0.13 eV from measured ones on average, but the eight deeper than 0.1 eV were 0.3 off and the worst 1.2."}}, "run_times": {"this_property": ["Our DFT code, r²SCAN single point (32 atoms, 32 k-points): 27 s on 4 vCPUs (Intel Xeon 6975P-C).", "Our DFT code, HSE06 single point (32 atoms, 32 k-points): 8.1 min on 16 vCPUs (AMD EPYC).", "Our DFT code, r²SCAN single point with band energies (32 atoms, 60 k-points, bands at 4 k-points): 56 s on 16 vCPUs (Intel Xeon).", "Our DFT code, r²SCAN DFPT Γ-point phonons, permittivity and Born charges with their ground state (32 atoms, 60 k-points, 120-point k-mesh for the density and further k-points of its own for the field's response): 13 min on 16 vCPUs (AMD EPYC).", "pydefect, finite-size charge corrections, 10 runs: 2 to 3 s each on 4 vCPUs, summing to 25 s.", "Its runs, timed or not, include those on the perfect crystal, and the semilocal search for the defect's structures."]}}